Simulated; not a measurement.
{"formula": "Ba3LaSn2O9", "space_group": "P-3m1", "property": "magnetocrystalline anisotropy and orbital moments", "method": {"name": "r²SCAN with spin–orbit coupling, by second variation with a local stand-in for r²SCAN's exchange–correlation kernel in the spins' response", "program": "dft", "known_error": "On 20 ferromagnetic metals in our tests, given their measured structures and orders, it had the measured easy direction for 15 and the anisotropy constant within a factor of two for 10, but another order can reverse its sign."}, "notes": ["These values belong to the calculated collinear order, which may well not be the real one, and another order would have others.", "The finest k-mesh has 1,152 points, with 135 empty bands and a smearing of 0.1 eV.", "An element's sites are numbered as they come in the structure.", "The remaining notes are on the crystal's structure and ground state.", "r²SCAN can give a metal moments that are too large, or that the real one lacks, and can choose the wrong order."], "caution": "The crystal's structure or ground state is in some doubt; see the notes after the results.", "values": {"anisotropy_constant_MJ_per_m3": null}, "structure": {"cell": {"a": 6.044, "c": 7.544}, "sites": [["Ba", "1a", 0, 0, 0], ["Ba", "2d", "1/3", "2/3", 0.3191], ["La", "1b", 0, 0, 0.5], ["Sn", "2d", "1/3", "2/3", 0.8436], ["O", "3e", 0.5, 0, 0], ["O", "6i", 0.1751, 0.8249, 0.6892]], "relaxed_in": "r²SCAN", "starting_structure": "a calculated one from the Alexandria database"}, "ground_state": {"method": "r²SCAN", "program": "dft", "energy_above_hull_meV_per_atom": 93, "magnetic_order": "ferromagnetic", "kind_of_order_is_decided_in_this_method": false}, "notes_on_the_results": {"notes": ["None of the figures below is given as a value, since it is an oxide or a halide that comes out as a metal, which is often false and then spoils the anisotropy.", "Spin–orbit coupling is added to the collinear state by second variation. In r²SCAN the spin moments within atomic spheres are O1 0.08, O2 0.12 μB.", "The spins come out lying in the plane at right angles to c. Along c they cost 0.046 meV per magnetic atom more, so K = −0.280 MJ/m³, to within about 0.116 from the k-points and their smearing.", "Orbital moments within atomic spheres, in second variation, with the spins along c and then along a, and positive where parallel to the atom's spin: O2 −0.001 and −0.002 μB.", "The remaining notes are on the crystal's structure and ground state.", "The magnetic order is undecided, since a rougher run with opposed spins, which are slight within the atomic spheres, ended near or below parallel spins and wasn't followed up.", "The ground state's Fermi level lies about 0.1 eV below a gap of about 3.4 eV, with 1 hole between them for every 15 atoms. The crystal's carriers and moments are those of holes in its anions' p bands. A functional without exact exchange spreads such holes too far, and so can a hybrid on the same symmetric structure. A real crystal would probably trap them, on single anions or in bonds between two, and not be a magnetic metal."]}, "run_times": {"this_property": ["r²SCAN single point with force-theorem magnetic anisotropy, 2 runs (15 atoms, 144 k-points, spin-polarised): 32 s and 97 s (1,152-point k-mesh for the non-self-consistent bands) on 16 vCPUs (AMD EPYC).", "pymatgen, Ewald sums of magnetic dipoles: 1 s on 4 vCPUs (Intel Xeon).", "Together these used 34 vCPU-minutes."]}}